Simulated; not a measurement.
{"formula": "Na5Sm4Si4O16F", "space_group": "I-4", "property": "elastic stiffness", "method": {"name": "r²SCAN, from the stresses under strains of about 1% with the atoms relaxed, at 0 K", "program": "our DFT code", "known_error": "In our tests of r²SCAN on semiconductors and insulators without moments, the bulk modulus was typically 6% from the measured one (167 crystals), and the shear modulus 4%, mostly too high (57)."}, "notes": ["The constants are the independent ones, in Voigt's notation, with x along a and y in the plane of a and b.", "The first three moduli are a polycrystal's, as Hill's means of Reuss's and Voigt's bounds, and they give the sound speeds and the Debye temperature. The hydrostatic bulk modulus is a single crystal's, in the limit of zero pressure. The minimum conductivity is Cahill's estimate of what vibrations alone would carry in the same solid fully disordered, at high temperature, and isn't the crystal's.", "An elastically stable crystal can still have unstable vibrations.", "With 4f held in the core, any softening from those electrons' order or their response to a strain is left out. In our tests on 19 such crystals of trivalent lanthanides, eight of them elements, the bulk modulus was typically 4% from the measured one.", "The remaining notes are on the crystal's structure and ground state.", "Sm is calculated as trivalent, with its 4f electrons held in the core, so their moment and levels are left out. Its PAW file is pslibrary's, regenerated with an added f projector that was set by agreement with VASP.", "Sm's empty 4f level may really lie below the conduction band, and narrow the gap.", "The gap in r²SCAN is usually too narrow, unless a real 4f level lies inside it."], "structure": {"cell": {"a": 11.768, "c": 5.455}, "sites": [["Na", "2a", 0, 0, 0], ["Na", "8g", 0.0889, 0.3944, 0.4866], ["Sm", "8g", 0.1164, 0.8167, 0.4773], ["Si", "8g", 0.1026, 0.2474, 0.9898], ["O", "8g", 0.035, 0.2116, 0.7413], ["O", "8g", 0.0477, 0.1849, 0.2273], ["O", "8g", 0.1075, 0.3851, 0.0239], ["O", "8g", 0.2026, 0.7671, 0.0591], ["F", "2b", 0, 0, 0.5]], "relaxed_in": "r²SCAN", "starting_structure": "a calculated one from the Materials Project"}, "values": {"bulk_modulus_GPa": 109, "shear_modulus_GPa": 48.1, "young_modulus_GPa": 126, "poisson_ratio": 0.31, "elastically_stable": true, "elastic_constants_GPa": {"C11": 164, "C12": 84.0, "C13": 74.3, "C33": 190, "C44": 52.7, "C66": 42.3, "C16": -2.4}, "density_g_per_cm3": 4.85, "hydrostatic_bulk_modulus_GPa": 109, "bulk_modulus_bounds_GPa": [109, 109], "shear_modulus_bounds_GPa": [47.7, 48.6], "universal_anisotropy_index": 0.1, "bulk_over_shear_modulus": 2.27, "young_moduli_along_x_y_z_GPa": [112, 112, 145], "linear_compressibilities_along_x_y_z_per_TPa": [3.21, 3.21, 2.76], "longitudinal_sound_speed_km_per_s": 5.98, "transverse_sound_speed_km_per_s": 3.15, "mean_sound_speed_km_per_s": 3.52, "debye_temperature_K": 451, "minimum_lattice_thermal_conductivity_W_per_m_K": 1.3}, "ground_state": {"method": "r²SCAN", "program": "our DFT code", "energy_above_hull_meV_per_atom": 0, "magnetic_order_without_4f_moments": "none"}, "run_times": {"this_property": ["Our DFT code, r²SCAN relaxation in a fixed cell for the elastic constants, 5 runs (30 atoms, 48 k-points): from 19 s (2 steps) to 57 s (6 steps) on 16 vCPUs (AMD EPYC), summing to 3.4 min."]}}